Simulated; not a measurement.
{"formula": "C11H16ClNO3", "space_group": "P-1", "property": "effective masses", "method": {"name": "r²SCAN+rVV10 without spin–orbit coupling or phonons, as the bare bands' conductivity masses, averaged over each edge's carriers at 300 K", "program": "The DFT code and BoltzTraP2 26.3.1"}, "notes": ["A carrier's mass is the harmonic mean over directions.", "The distance to the next band is the least at one k-point, among the states within 0.1 eV of the edge.", "A density-of-states mass gives the effective density of states at 300 K, and can lie under the conductivity mass where a band isn't parabolic.", "Values are capped at 50 mₑ. A heavier mass is only rough, and the interpolation's noise can make it far too light.", "Coordinates of k are in the reciprocal axes of the conventional cell.", "The remaining notes are on the crystal's structure and ground state.", "In a crystal of molecules, the gap in r²SCAN+rVV10 was typically 35 to 45% narrower than by G₀W₀ in our tests."], "structure": {"cell": {"a": 6.645, "b": 9.149, "c": 10.164, "alpha": 103.77, "beta": 95.57, "gamma": 105.87}, "sites": [["C", "2i", 0.1219, 0.1618, 0.4073], ["C", "2i", 0.1764, 0.3846, 0.2973], ["C", "2i", 0.1813, 0.3342, 0.4146], ["C", "2i", 0.2111, 0.5866, 0.1638], ["C", "2i", 0.2277, 0.545, 0.2971], ["C", "2i", 0.2425, 0.4519, 0.5432], ["C", "2i", 0.2544, 0.4181, 0.6712], ["C", "2i", 0.2899, 0.661, 0.4219], ["C", "2i", 0.2961, 0.6136, 0.5442], ["C", "2i", 0.3165, 0.5375, 0.7926], ["C", "2i", 0.3665, 0.6935, 0.7876], ["H", "2i", 0.0128, 0.8726, 0.5405], ["H", "2i", 0.0771, 0.0896, 0.3005], ["H", "2i", 0.0845, 0.8795, 0.0488], ["H", "2i", 0.1232, 0.6721, 0.1657], ["H", "2i", 0.1297, 0.2969, 0.1977], ["H", "2i", 0.1305, 0.4806, 0.0801], ["H", "2i", 0.2137, 0.2964, 0.6756], ["H", "2i", 0.233, 1.0146, 0.0022], ["H", "2i", 0.253, 0.1312, 0.4562], ["H", "2i", 0.3276, 0.5111, 0.8907], ["H", "2i", 0.368, 0.6392, 0.1409], ["H", "2i", 0.3887, 0.8535, 0.3581], ["H", "2i", 0.3963, 0.8456, 0.6697], ["H", "2i", 0.4126, 0.7928, 0.8786], ["H", "2i", 0.3965, 0.0941, 0.7873], ["H", "2i", 0.3935, 0.9417, 0.174], ["O", "2i", 0.2314, 0.9223, 0.0357], ["O", "2i", 0.3403, 0.8178, 0.4386], ["O", "2i", 0.4992, 0.9514, 0.255], ["N", "2i", 0.355, 0.7266, 0.6673], ["Cl", "2i", 0.2286, 0.2064, 0.9197]], "relaxed_in": "r²SCAN+rVV10", "starting_structure": "a measured one from the Crystallography Open Database"}, "values": {"electron_mass_mₑ": 27, "electron_masses_by_direction_mₑ": {"at 2° from a": 11, "at 4° from c": "over 50", "normal to the ac plane": "over 50"}, "electron_density_of_states_mass_mₑ": 16, "effective_density_of_conduction_states_at_300_K_per_cm3": 1.6e+21, "conduction_bottom_at": "near k = (0.41, −0.37, 0.2)", "distance_to_the_next_conduction_band_eV": 0.0, "hole_mass_mₑ": 6.1, "hole_masses_by_direction_mₑ": {"at 5° from a": 2.4, "at 17° from the normal to the ac plane": 14, "normal to the ab plane": "over 50"}, "hole_density_of_states_mass_mₑ": 6.6, "effective_density_of_valence_states_at_300_K_per_cm3": 4.2e+20, "valence_top_at": "zone-boundary point k = (0, 0.5, −0.5)", "distance_to_the_next_valence_band_eV": 0.19}, "ground_state": {"method": "r²SCAN+rVV10", "program": "dft", "energy_above_hull_meV_per_atom": 119, "magnetic_order": "none"}, "notes_on_the_results": {"notes": ["Electrons, whose edge lies at a point near k = (0.41, −0.37, 0.2): 11.2 mₑ at 2° from a, 90 at 4° from c and 110 normal to the ac plane, with a harmonic mean of 27.4. Their density-of-states mass, with all bands and valleys, is 16.3 mₑ. At the edge's own wavevector, the next band lies 0.05 eV higher. Among the states within 0.1 eV of the edge, that vertical distance falls to zero.", "Holes, whose edge lies at the zone-boundary point k = (0, 0.5, −0.5): 2.37 mₑ at 5° from a, 14.2 at 17° from the normal to the ac plane and 1600 normal to the ab plane, with a harmonic mean of 6.09. Their density-of-states mass, with all bands and valleys, is 6.58 mₑ. At the edge's own wavevector, the next band lies 0.28 eV lower. Among the states within 0.1 eV of the edge, that vertical distance falls to about 0.19 eV."], "on_the_method": {"known_error": "We have no test on crystals of molecules or on bands as narrow as its electrons' and holes', whose masses depend strongly on the functional, and whose real carriers often hop as small polarons."}}, "run_times": {"this_property": ["r²SCAN+rVV10 single point with band energies, 5 runs (64 atoms, 16 k-points): from 12 s (bands at 1 k-point) to 73 s (bands at 320 k-points) on 16 vCPUs (Intel Xeon), summing to 3.6 min.", "BoltzTraP2, band interpolation and Boltzmann transport (64 atoms, 4 bands, 318 irreducible k-points): 2 s on 4 vCPUs (AMD EPYC).", "Together these used 58 vCPU-minutes."]}}